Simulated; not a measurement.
{"formula": "Hf3SiC2", "space_group": "P6_3/mmc", "property": "band gap", "method": {"name": "HSE06, without phonons or spin–orbit coupling", "program": "dft", "known_error": "In our tests HSE06 closed several narrow gaps, of up to 0.3 eV, and an optical one of 0.75 eV. A zero can also be false where the real crystal has a lower symmetry."}, "values": {"band_gap_eV": 0.0}, "structure": {"cell": {"a": 3.293, "c": 18.54}, "sites": [["Hf", "2a", 0, 0, 0], ["Hf", "4f", "1/3", "2/3", 0.1387], ["Si", "2b", 0, 0, 0.25], ["C", "4f", "1/3", "2/3", 0.5741]], "relaxed_in": "r²SCAN", "starting_structure": "a calculated one, made by putting other elements into a structure from the Materials Project or the Crystallography Open Database and relaxing it with the learned potential PET-OMat"}, "ground_state": {"method": "r²SCAN", "program": "dft", "energy_above_hull_meV_per_atom": 58, "band_gap_eV": 0.0, "band_gap_with_spin_orbit_eV": 0.0, "magnetic_order": "none"}, "run_times": {"this_property": ["HSE06 single point with band energies (12 atoms, 128 k-points, bands at 3 k-points): 2.0 min on 16 vCPUs (AMD EPYC)."]}}